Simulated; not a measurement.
{"formula": "Sc3GaO6", "space_group": "R-3", "property": "refractive index and optical absorption", "method": {"name": "r²SCAN by independent particles, moved to HSE06's gap, without excitons, local fields, phonons or spin–orbit coupling", "program": "dft", "known_error": "In our tests on 54 crystals with direct gaps over 1.2 eV, it missed the refractive index measured below the gap by 3% on average, while Abbe numbers were about a quarter too high, and absorption near the edge was often only half the measured."}, "notes": ["The onsets share the error of HSE06's gap. In our tests on 19 crystals other than halides to which it gave over 6 eV, HSE06 missed the measured gap, mostly an edge of absorption, by 0.65 eV on average, and was usually too narrow.", "Coordinates of k are in the reciprocal axes of the conventional cell.", "The remaining notes are on the crystal's structure and ground state.", "The gap in r²SCAN is typically 20 to 30% too narrow, by our tests."], "caution": "The crystal's structure or ground state is in some doubt; see the notes after the results.", "values": {"refractive_index_at_long_wavelengths": 1.96, "electronic_permittivity": 3.82, "refractive_index_at_589_nm": 1.99, "refractive_index_at_589_nm_by_polarisation": {"across c": 1.99, "along c": 1.98}, "birefringence_at_long_wavelengths": 0.006, "birefringence_at_589_nm": 0.005, "abbe_number": 44, "onset_of_direct_absorption_at_1_per_μm_eV": 6.4, "onset_above_band_gap_eV": 0.13, "onset_of_direct_absorption_at_10_per_μm_eV": 6.64, "direct_absorption_at_589_nm_per_μm": 0, "efficiency_of_an_ideal_solar_cell_0.5_μm_thick_by_direct_absorption_percent": 0.0}, "structure": {"cell": {"a": 8.772, "c": 10.228}, "sites": [["Sc", "18f", 0.0421, 0.2674, 0.2057], ["Ga", "3a", 0, 0, 0], ["Ga", "3b", 0, 0, 0.5], ["O", "18f", 0.0253, 0.2076, 0.4006], ["O", "18f", 0.0272, 0.1867, 0.8791]], "relaxed_in": "r²SCAN", "starting_structure": "a calculated one from the Alexandria database"}, "ground_state": {"method": "r²SCAN", "program": "dft", "energy_above_hull_meV_per_atom": 11, "magnetic_order": "none"}, "notes_on_the_results": {"notes": ["Every transition is moved up by 1.31 eV, which makes the least direct gap 6.37 eV, as in HSE06. The band gap in HSE06 is 6.26 eV, and without phonons nothing is absorbed between the two.", "The transition across r²SCAN's least direct gap, at the zone-boundary point k = (0.5, 0.5, 0), is forbidden or nearly so: its Kane energy 2|p|²/m is under 0.01 eV. The first transition at that point whose mean Kane energy is 1 eV or more lies 1.18 eV higher.", "The polarisations' onsets lie close together: their spread, from where one reaches 1 per μm to where all do, is 0.06 eV.", "Up to 13 eV, the mean ε₂, smoothed, has peaks of 6.7 at 8.4 eV and 8.3 at 10.0 eV.", "The remaining notes are on the crystal's structure and ground state.", "Learned potentials relaxed some other structures of this formula and put them higher, and DFT didn't calculate them, so one may still be lower."]}, "run_times": {"this_property": ["HSE06 single point with band energies (20 atoms, 3×3×3 k-mesh, bands at 4 k-points): 64 s on 16 vCPUs (Intel Xeon).", "r²SCAN single point with independent-particle optics, 2 runs (20 atoms, 81 k-points): 10 s (1 k-point for the optics, 65 empty bands) and 3.5 min (83 empty bands) on 4 vCPUs (AMD EPYC).", "Together these used 32 vCPU-minutes."]}}